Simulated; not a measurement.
{"formula": "PuRh2Si2", "space_group": "I4/mmm", "property": "optical response and colour of a metal", "method": {"name": "r²SCAN", "program": "dft", "known_error": "In our tests on 21 metals, its reflectance near 633 nm missed the measured one by 4 percentage points in the median, but by 19 to 28 in copper, TiN and AuAl₂, and in an earlier test by 38 in VN."}, "notes": ["The spectrum is that of independent particles, without local fields or spin–orbit coupling. The free electrons' damping isn't calculated, but taken as 0.1 eV. The transitions between bands are smeared by 0.1 eV, and their lifetimes, which would smooth peaks and dips, are left out.", "A reflectance is a flat surface's at normal incidence, and the colour is that of its mirror reflection in daylight. They and ε are means over polarisations. The film is free-standing and has that mean ε, and the sunlight is AM1.5G. The sphere is far smaller than the wavelength, and a value for a range is a mean over photon energy.", "These are the figures of the magnetic order that is given, and can change much with that order. The plasma energy and colour can be far off if the moments are false. Correlation, which makes the electrons of a narrow f band heavier, is left out, so the real plasma energies are probably lower. r²SCAN misplaces the f levels of Pu, so the transitions from or to them are unreliable.", "The lowest plasmon is taken as the first energy at which ε₁ rises through zero with an ε₂ under 2, or under 5 if that zero is sharp. The strongest peak of energy loss can lie far higher. Over 8 eV ε₁ often grazes zero, so the plasmon can be many eV wide, and another zero could have counted. Its energy hasn't been tested against measurement.", "The remaining notes are on the crystal's structure and ground state.", "A partly filled 5f shell has several states in r²SCAN, and a calculation can end in one that is up to 0.1 eV per atom above the lowest, with another gap and another ranking of the magnetic orders. In our tests, r²SCAN's volumes for metals with moments on plutonium ran from 6% too small to 10% too large.", "The ground state's moments on plutonium are the spins alone, without the orbital moments that spin–orbit coupling brings. The real moments on plutonium, and their order, may be quite different, and in many such metals they vanish.", "DFT can miss strong correlation in the 5f bands of plutonium, so the real states at the Fermi level may be quite different.", "r²SCAN can give a metal moments that are too large, or that the real one lacks, and can choose the wrong order."], "structure": {"cell": {"a": 4.041, "c": 10.152}, "sites": [["Pu", "2a", 0, 0, 0], ["Rh", "4d", 0, 0.5, 0.25], ["Si", "4e", 0, 0, 0.3762]], "relaxed_in": "r²SCAN", "starting_structure": "a calculated one from the Materials Project"}, "values": {"unscreened_plasma_energy_of_free_electrons_eV": 1.84, "polarisation_of_plasmon_and_onset": "none, as they are those of the mean ε", "lowest_plasmon_eV": 17.33, "interband_onset_eV": null, "reflectance_percent": {"450 nm": 43, "550 nm": 50, "633 nm": 57, "650 nm": 58}, "permittivity_at_633_nm": {"ε1": -3.3, "ε2": 19}, "interband_ε2": {"0.5 eV": 33, "0.75 eV": 49, "1 eV": 40, "1.25 eV": 40, "1.5 eV": 34, "2 eV": 18, "3 eV": 12, "5 eV": 7.7}, "plasmonic_quality_−ε1/ε2_at_633_nm": 0.18, "colour_CIELAB": {"L*": 77, "a*": 1, "b*": 8, "C*": 8}, "sunlight_absorbed_by_an_opaque_piece_percent": 44, "daylight_through_a_10_nm_film_percent": 28, "width_of_hyperbolic_range_eV": 0.0, "absorption_of_a_small_sphere_in_water_um2_per_um3": {"400 to 700 nm": 17, "700 to 1350 nm": 4.0}, "mean_interband_ε2_from_800_to_2500_nm": 40}, "ground_state": {"method": "r²SCAN", "program": "dft", "energy_above_hull_meV_per_atom": 0, "magnetic_order": "antiferromagnetic"}, "notes_on_the_results": {"notes": ["The free electrons' plasma energy is 1.84 eV (1.8 across c and 1.9 along c). The mean ε₁ first rises through zero at 0.21 eV, but with an ε₂ of 105 that is too damped to count as a plasmon. The lowest zero that is sharp, or has little loss, is the plasmon at 17.33 eV.", "Up to 8 eV, the mean ε₂ of the transitions between bands has a local peak of 51 at 0.8 eV. It is already over 1 at 0.3 eV, the lowest energy that is looked at, so no onset is given. A clear window, in which it stays under 1 just above the plasmon, is looked for only where the plasmon lies under 5 eV.", "At 633 nm, depending on the polarisation, it reflects 53% across c and 63% along c, a contrast of 10 points.", "Between 0.5 and 5 eV, a small sphere of it in water absorbs with its most prominent peak at 3.72 eV, where its cross-section for each volume is 43 μm² per μm³ and ε is −0.74 + 7.8i for the polarisation that absorbs most. The sphere's plasmon needs ε₁ near −3.5 and a small ε₂.", "From 2.03 eV to 2.67 eV, ε₁ is negative for one polarisation and positive for another, and that is the widest of several such stretches. But to count as hyperbolic it has to be larger in size than ε₂ in both, and no such range is 0.05 eV wide. Within that stretch it comes nearest at 2.63 eV, where ε is 1.1 + 14i across c and −0.73 + 9.2i along c."]}, "run_times": {"this_property": ["r²SCAN single point with independent-particle optics (10 atoms, 576 k-points, 94 empty bands, spin-polarised): 13 min on 16 vCPUs (AMD EPYC)."]}}